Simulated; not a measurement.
{"formula": "NaErP4O12", "space_group": "P2_1/c", "property": "refractive index and optical absorption", "method": {"name": "r²SCAN by independent particles, moved to HSE06's gap, without excitons, local fields, phonons or spin–orbit coupling", "program": "our DFT code", "known_error": "We have no test with 4f electrons held in the core, and in our tests on 54 other crystals with direct gaps over 1.2 eV, it missed the refractive index measured below the gap by 3% on average."}, "notes": ["The 4f electrons of Er are held in the core, so every transition from or to them is missing, and the real crystal can absorb light below these onsets.", "The onsets share the error of HSE06's gap. In our tests on 19 crystals other than halides to which it gave over 6 eV, HSE06 missed the measured gap, mostly an edge of absorption, by 0.65 eV on average, and was usually too narrow.", "The remaining notes are on the crystal's structure and ground state.", "Er is calculated as trivalent, with its 4f electrons held in the core, so their moment and levels are left out. Its PAW file is pslibrary's, regenerated with an added f projector that was set by agreement with VASP.", "The gap in r²SCAN is usually too narrow, but the 4f levels that are left out, above all Pr's and Tb's, can really lie inside a wide gap, and make the real one narrower still."], "values": {"refractive_index_at_long_wavelengths": 1.6, "electronic_permittivity": 2.56, "refractive_index_at_589_nm": 1.61, "refractive_index_at_589_nm_by_polarisation": {"along b": 1.6, "along a": 1.6, "perpendicular to the ab plane": 1.63}, "birefringence_at_long_wavelengths": 0.029, "birefringence_at_589_nm": 0.03, "abbe_number": 81, "onset_of_direct_absorption_at_1_per_μm_eV": 8.3, "onset_above_band_gap_eV": 0.61, "onset_of_direct_absorption_at_10_per_μm_eV": 8.91, "direct_absorption_at_589_nm_per_μm": 0, "efficiency_of_an_ideal_solar_cell_0.5_μm_thick_by_direct_absorption_percent": 0.0}, "structure": {"cell": {"a": 7.144, "b": 12.98, "c": 11.925, "beta": 126.06}, "sites": [["Na", "4e", 0.0607, 0.2233, 0.0613], ["Er", "4e", 0.4636, 0.2193, 0.9767], ["P", "4e", 0.0053, 0.6037, 0.2557], ["P", "4e", 0.1111, 0.6155, 0.7367], ["P", "4e", 0.3461, 0.629, 0.1974], ["P", "4e", 0.4347, 0.0919, 0.7025], ["O", "4e", 0.0735, 0.5124, 0.7918], ["O", "4e", 0.0935, 0.6281, 0.1632], ["O", "4e", 0.1028, 0.1499, 0.8973], ["O", "4e", 0.1938, 0.6115, 0.4075], ["O", "4e", 0.2064, 0.1676, 0.2979], ["O", "4e", 0.2233, 0.689, 0.8545], ["O", "4e", 0.2892, 0.5811, 0.7039], ["O", "4e", 0.3351, 0.7124, 0.1079], ["O", "4e", 0.3483, 0.164, 0.5844], ["O", "4e", 0.354, 0.5211, 0.1359], ["O", "4e", 0.367, 0.1118, 0.7973], ["O", "4e", 0.476, 0.1326, 0.15]], "relaxed_in": "r²SCAN", "starting_structure": "a calculated one from the Materials Project"}, "ground_state": {"method": "r²SCAN", "program": "our DFT code", "energy_above_hull_meV_per_atom": 0, "magnetic_order_without_4f_moments": "none"}, "notes_on_the_results": {"notes": ["Every transition is moved up by 1.18 eV, which makes the least direct gap 7.70 eV, as in HSE06. That is also its band gap, to within 0.02 eV.", "The transition across r²SCAN's least direct gap, at Γ, is forbidden or nearly so: its Kane energy 2|p|²/m is under 0.01 eV. The first transition at that point whose mean Kane energy is 1 eV or more lies 1.35 eV higher.", "Direct absorption that is under 1 per μm, but can still matter in a thick piece, begins at the least direct gap of 7.70 eV.", "Some polarisation reaches 1 per μm at 8.17 eV, and at 8.41 eV all of them do, a spread of 0.24 eV. The first polarisation lies at 54° from a and the last at 23° from a, 77° apart.", "Up to 15 eV, the mean ε₂, smoothed by 0.1 eV, has a peak of 3.5 at 11.8 eV."]}, "run_times": {"this_property": ["Our DFT code, HSE06 single point with band energies (72 atoms, 8 k-points, bands at 5 k-points): 9.6 min on 32 vCPUs (AMD EPYC).", "Our DFT code, r²SCAN single point with independent-particle optics (72 atoms, 24 k-points, 469 bands, k·p interpolation between the k-points): 2.0 min on 16 vCPUs (AMD EPYC).", "Our DFT code, r²SCAN single point with independent-particle optics (72 atoms, 24 k-points, 1 k-point for the optics, 170 empty bands): 71 s on 16 vCPUs (AMD EPYC).", "Together these used 6.0 vCPU-hours."]}}